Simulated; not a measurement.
{"formula": "ZnWO4", "space_group": "P2/c", "property": "point defect", "of": {"defect": "Li on Zn's site"}, "method": {"name": "HSE06 supercell at one k-point, with the atoms held where r²SCAN left them after a search in PBEsol, and corrected for its size", "program": "VASP 6.6.1, with our DFT code for the band gap and the permittivities, and pydefect 0.10.1 for the correction", "known_error": "Only two deep acceptors' levels were checked, which were 0.06 and 0.13 eV deeper than measured; it binds localised holes less deeply than our study in r²SCAN, by up to 2 eV in the widest gaps."}, "notes": ["Charges from +1 to −1 were calculated, in a supercell of 96 atoms whose images lie 11.0 Å apart. There, at one mean-value k-point, away from Γ, VASP relaxed eight defect structures with PBEsol, and then, with r²SCAN, the best at each charge that the defect held. A relaxation stops, often at its first step in the second functional, once it is predicted to gain under 4 meV more in the first or 8 meV in the second, and that gain is counted. One that runs out of steps may have up to 50 meV left. The size correction (after Kumagai and Oba) uses a static permittivity of 14 to 22 by axis.", "VASP then ran HSE06 on three of the defect's structures and on the perfect cell, with the atoms held. Those are the states that were stable in r²SCAN or might become so, and the hybrid hasn't tested any other charge. The valence-band top is the perfect cell's highest level, moved by r²SCAN's step from its k-point to the true top, and the gap of 4.4 eV is HSE06's by our DFT code. These values leave out spin–orbit coupling, which hardly changes the ground state's gap.", "This Li has no valence electron left to give once the defect's charge is −1, so at +1 the further holes are on the host's atoms, some of which may have formed a new bond. Only the nearest neighbours are listed, so longer bonds may be left out.", "The remaining notes are on the crystal's structure and ground state.", "In a wide-gap oxide of Ti, V, Nb, Ta, Mo or W, the gap in r²SCAN is typically 0 to 15% below the measured edge of absorption, by our tests."], "caution": "Some of these results are doubtful; see the notes after them.", "structure": {"cell": {"a": 4.675, "b": 5.725, "c": 4.912, "beta": 90.56}, "sites": [["Zn", "2e", 0, 0.1795, 0.25], ["W", "2f", 0.5, 0.683, 0.25], ["O", "4g", 0.2438, 0.124, 0.5969], ["O", "4g", 0.2832, 0.394, 0.0635]], "relaxed_in": "r²SCAN", "starting_structure": "a measured one from the Crystallography Open Database"}, "values": {"host_band_gap_eV": 4.39, "stable_charges": [1, 0, -1], "transition_levels": [{"charges": "+1/0", "above_valence_band_eV": 0.13, "below_conduction_band_eV": 4.25}, {"charges": "0/-1", "above_valence_band_eV": 0.67, "below_conduction_band_eV": 3.72}]}, "ground_state": {"method": "r²SCAN", "program": "our DFT code", "energy_above_hull_meV_per_atom": 0, "magnetic_order": "none"}, "notes_on_the_results": {"notes": ["As the Fermi level rises through the gap, the defect's charge goes from +1 to 0, then −1. (+1/0) lies 0.13 eV above the valence-band top and 4.25 eV below the conduction-band bottom. (0/−1) lies 0.67 eV above the valence-band top and 3.72 eV below the conduction-band bottom.", "Counting from the valence-band top, the study from r²SCAN's energies, in the same gap, has (+1/0) unsettled at 0.00 eV; (0/−1) at 0.65 eV. That study's energy at a charge of 0 isn't plain r²SCAN's, whose self-interaction tends to spread a carrier. The trapped hole's energy is taken from its orbital, as calculated in the same structure without that carrier.", "At a charge of −1, it has 6 O at 2.08 to 2.22 Å, where Zn had 6 O at 2.03 to 2.21 Å. At a charge of 0, with one unpaired electron and 68% of the atoms' spin on one O, it has 6 O at 2.05 to 2.22 Å, where Zn had 6 O at 2.03 to 2.21 Å. At a charge of +1, it has 6 O at 2.04 to 2.22 Å, where Zn had 6 O at 2.03 to 2.21 Å, and one O atom has moved 1.1 Å off its site.", "At a charge of +1, HSE06 leaves a force of 1.1 eV/Å, net of any in the perfect cell, on an atom, so that state might gain up to some tenths of an eV by relaxing. With self-interaction taken out, the study in r²SCAN traps a hole 0.65 eV from the valence-band top, at a charge of 0. Methods can differ by half an eV or more on such a carrier, even on one structure.", "In the study in r²SCAN, the last hole at a charge of +1 is bound hardly more deeply, if at all, than one that traps itself in the perfect crystal, which gains 0.41 eV with its self-interaction avoided. So it may belong or pass to the host, and that charge may not be stable. In such a compound of W, HSE06's gap may be too wide as well as too narrow, and the levels' depths err with it.", "The remaining notes are on the crystal's structure and ground state.", "Learned potentials relaxed some other structures of this formula and put them higher, and DFT didn't calculate them, so one may still be lower."]}, "run_times": {"this_property": ["Our DFT code, r²SCAN single point (12 atoms, 72 k-points): 9 s on 4 vCPUs (Intel Xeon Platinum 8259CL).", "Our DFT code, HSE06 single point with band energies (12 atoms, 48 k-points, bands at 5 k-points): 36 s on 16 vCPUs (AMD EPYC).", "Our DFT code, r²SCAN single point with band energies (12 atoms, 160 k-points, bands at 4 k-points): 10 s on 4 vCPUs (Intel Xeon 6975P-C).", "Our DFT code, r²SCAN DFPT Γ-point phonons, permittivity and Born charges with their ground state (12 atoms, 72 k-points, further k-points of its own for the field's response): 55 s on 4 vCPUs (Intel Xeon 6975P-C).", "pydefect, finite-size charge corrections, 15 runs: 2 to 3 s each on 4 vCPUs, summing to 40 s.", "Its runs, timed or not, include those on the perfect crystal, and the semilocal search for the defect's structures."]}}